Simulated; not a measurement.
{"formula": "TiZn2In", "space_group": "P4/mmm", "property": "plasma frequency and Fermi velocity", "method": {"name": "r²SCAN", "program": "The DFT code and BoltzTraP2 26.3.1", "known_error": "In our tests on 28 metals, its plasma frequencies missed the measured ones by 13% in the median and were mostly too high, most of all in the magnets Fe and FeSn, at 1.7 and 2.6 times the measured."}, "notes": ["BoltzTraP2 interpolated the bands from 292 irreducible k-points. The sums over the Fermi surface are at 300 K, without spin–orbit coupling. The plasma frequency is Drude's, unscreened. All electrons are taken to have one mean free path λ, which isn't calculated. Correlations that make electrons heavier are left out."], "structure": {"cell": {"a": 4.043, "c": 4.03}, "sites": [["Ti", "1a", 0, 0, 0], ["Zn", "2e", 0, 0.5, 0.5], ["In", "1c", 0.5, 0.5, 0]], "relaxed_in": "r²SCAN", "starting_structure": "a calculated one from the Open Quantum Materials Database"}, "values": {"plasma_frequency_eV": 4.45, "rms_fermi_velocity_1e5_m_per_s": 5.41, "resistivity_times_mean_free_path_1e-16_ohm_m2": 15.3, "lowest_plasma_frequency_eV": 4.4, "highest_plasma_frequency_eV": 4.57, "resistivity_times_mean_free_path_along_best_axis_1e-16_ohm_m2": 13.8, "resistivity_times_mean_free_path_along_worst_axis_1e-16_ohm_m2": 16.1}, "ground_state": {"method": "r²SCAN", "program": "dft", "energy_above_hull_meV_per_atom": 0, "magnetic_order": "none"}, "notes_on_the_results": {"notes": ["The plasma frequency is 4.40 eV in the ab plane and 4.57 along c, with a root mean square of 4.45. On their own k-mesh, these sums have 0.43 states per eV and atom at the Fermi level.", "The resistivity times λ is 16.1 × 10⁻¹⁶ Ω m² in the ab plane and 13.8 along c, with a harmonic mean of 15.3."]}, "run_times": {"this_property": ["r²SCAN single point with band energies, 3 runs (4 atoms, 640 k-points): from 10 s (bands at 292 k-points) to 13 s (bands at 320 k-points) on 4 vCPUs (AMD EPYC), summing to 34 s.", "BoltzTraP2, band interpolation and Boltzmann transport, 2 runs (4 atoms, 3 bands): 10 s (115 irreducible k-points) and 10 s (292 irreducible k-points) on 4 vCPUs (AMD EPYC).", "Together these used 3.6 vCPU-minutes."]}}